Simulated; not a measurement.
{"formula": "K2SrCr2O8", "space_group": "R-3m", "property": "quasiparticle band gap", "method": {"name": "G₀W₀ from r²SCAN with the DFT code's correction for the incomplete basis, without phonons or spin–orbit coupling, but for the values that name the coupling", "program": "The DFT code, with the basis correction from", "known_error": "In our tests on 28 compounds of Ti, V or Cr, G₀W₀ from r²SCAN with the basis correction and the self-energy's diagonal alone missed 9 measured band gaps by 0.3 eV on average (by 6% in the median) and by 0.9 at worst, and was too wide in 7 and too narrow in 2. It lay from 0.27 eV below to 2.61 eV above the 19 measured optical gaps, which excitons can lower, and differed from them by 32% in the median. Spin–orbit coupling was included in 24 of those tests."}, "notes": ["For the gap with spin–orbit coupling, each band edge is moved as the coupling moves it in r²SCAN.", "Excitons absorb light below this gap: by some tens of meV in a covalent semiconductor, by up to several tenths of an eV in an oxide, and by 1 to 4 eV where molecular ions or separate groups, such as NO₂⁻ or VO₄³⁻, hold them.", "Coordinates of k are in the reciprocal axes of the conventional cell."], "structure": {"cell": {"a": 5.641, "c": 21.059}, "sites": [["K", "6c", 0, 0, 0.1986], ["Sr", "3a", 0, 0, 0], ["Cr", "6c", 0, 0, 0.4011], ["O", "6c", 0, 0, 0.3238], ["O", "18h", 0.1591, 0.8409, 0.5735]], "relaxed_in": "r²SCAN", "starting_structure": "a calculated one from the Materials Cloud three-dimensional crystals database, as copied in the data set Massive Atomic Diversity"}, "values": {"band_gap_eV": 5.22, "gap_type": "indirect", "valence_top_at": "Γ", "conduction_bottom_at": "zone-boundary point k = (0.5, 0, 0.5)", "least_direct_gap_eV": 5.39, "least_direct_gap_at": "Γ", "numerical_error_eV": 0.25, "quasiparticle_weight_at_valence_top": 0.75, "quasiparticle_weight_at_conduction_bottom": 0.76, "gap_between_the_same_states_in_r²SCAN_eV": 3.14, "gap_between_the_same_states_with_bare_exchange_eV": 14.5, "band_gap_with_spin_orbit_eV": 5.22, "least_direct_gap_with_spin_orbit_eV": 5.38}, "ground_state": {"method": "r²SCAN", "program": "dft", "energy_above_hull_meV_per_atom": 0, "band_gap_eV": 3.14, "magnetic_order": "none"}, "notes_on_the_results": {"notes": ["On 32 k-points, with the screening and the empty bands cut off at 100 eV, G₀W₀'s gap is an unconverged 5.69 eV between the final edge states. Extrapolating the mesh, from 16 and 32 points, changes that by 0.00 eV. The DFT code's own correction for the incomplete basis, taken from two further runs on that finer mesh, one without it and one with it and with the program's own choice of bands and screening cutoff, changes it by −0.47 eV. The numerical error is about ±0.25 eV, mostly from the basis. The basis's share of that error isn't measured for this crystal, but is taken as 40% of the correction, and at least 0.25 eV.", "The compact d levels of Cr converge very slowly with the basis in GW, so where they form a band edge, the gap rests on the DFT code's correction for that basis, and may be off by a few tenths of an eV. Its accuracy isn't established for Cr, where the error may be larger.", "Spin–orbit coupling changes r²SCAN's gap by under 0.02 eV.", "As is usual, this G₀W₀ takes only the self-energy's diagonal, and linearises the quasiparticle equation. The weights Z are from the runs without the basis correction.", "The DFT code gives the quasiparticle levels and their correction for the basis, and our own scripts extrapolate them in k-points and interpolate them onto a denser mesh of k-points."]}, "run_times": {"this_property": ["G₀W₀@r²SCAN quasiparticle energies with their ground state, 2 runs (13 atoms, 491 bands, 100 eV screening cutoff): 17 s (16 k-points) and 41 s (32 k-points) on 4 vCPUs (Intel Xeon).", "r²SCAN single point with band energies (13 atoms, 4×4×4 k-mesh, bands at 2 k-points): 9 s on 4 vCPUs (Intel Xeon).", "G₀W₀@r²SCAN quasiparticle energies without the basis correction, with their ground state (13 atoms, 32 k-points, 491 bands, 100 eV screening cutoff): 75 s on 4 vCPUs (Intel Xeon).", "G₀W₀@r²SCAN quasiparticle energies with the basis correction, with their ground state (13 atoms, 32 k-points, 326 bands, 100 eV screening cutoff): 55 s on 4 vCPUs (Intel Xeon).", "r²SCAN+SOC single point with band energies (13 atoms, 4×4×4 k-mesh, with a search for the band edges over many further k-points): 11 s on 16 vCPUs (Intel Xeon).", "Together these used 16 vCPU-minutes."]}}